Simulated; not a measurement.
{"material": "CrB4", "space_group": "Pnnm (58)", "method": "Plane-wave PAW DFT in our DFT code, on a perfect, fully ordered crystal, which may really be disordered, or stable only at another pressure or temperature. The main method, r²SCAN, relaxed it at 0 K within its space group, and searched its primitive cell for a lower electronic or magnetic state. Its Fermi surface is in r²SCAN, PBEsol, LAK (the meta-GGA of Lebeda, Aschebrock and Kümmel) and HSE06, all from that structure and any moments, with no further search. Spin–orbit coupling is left out unless it's named. The interpolated bands were cut into sheets at a row of energies, for a thermal mean at 295 K, and Chambers's formula was summed over the electrons' semiclassical orbits on them, without magnetic breakdown. Except in any section on phonons, the scattering isn't calculated. Every state is assumed to have either the same mean free path λ or the same relaxation time, whose size then cancels from the weak-field Hall coefficient.", "definitions": "The Hall tensor R is that of E = (R B) × J, and is negative for electrons. Its mean is a third of its trace. The Hall density is 1/|eR|, from that mean, and counts the carriers only for a single round pocket. ρλ is the resistivity times an equal path, and its mean is that of the mean conductivity. The Hall mobility is the size of the mean R over the mean resistivity, so in an anisotropic metal it mixes directions. It's left out where the anisotropy is extreme, or puts it above the mobility for every choice of axes. The ballistic conductance is per area of the named plane. x lies along a, y in the plane of a and b, and z at right angles to both.", "tests": "Our tests, as shares of a Hall tensor's largest component (or of 0.5e-10 m³/C, if that is more), for assumed scattering: in the main method, finer meshes and sheets moved about 4,000 metals' tensors at 0 K by a median 0.3%, about one in 100 by over 10%, and the worst by 56%. Our own sum over the triangles stands in for the orbits where the usual sheets failed, where ρλ differs over tenfold between directions, or where the tensors at 0 and 295 K lie very far apart. In PBEsol, VASP with BoltzTraP2 repeated 131 cells of up to 8 atoms within a median 2.5% for equal paths and 5% for equal times, though a tenth were over about 20% off, and the worst 73%. The finer settings moved the mean transverse magnetoresistance at 100 T nm by a median 0.3% of itself and up to 20%, where it's over 0.001%. HSE06's k-mesh is twice as coarse as the others', and neither it nor the phonons' meshes were tested.", "lab_check": "Our Hall coefficients missed their lab check, which was fixed beforehand for equal paths. In 15 nonmagnetic compounds at room temperature, two of them silicides and none an aluminide, the main method's differed from the measured ones by a median 59%, with one sign wrong, and 5 of 14 elements' signs were wrong too. For equal times the compounds' differed by 57%, with no sign wrong. With the phonons' own scattering they differed by 39%, with no sign wrong, in the 14 that gave a value. Most of the measurements are of films or were read off figures, and three doubtful ones were left out. Other studies of three of our worst misses, which we looked for only afterwards, differ from those used by up to tenfold and lie nearer to ours, so these figures may overstate our errors up to twofold.", "series": ["The B–Cr system: Hall coefficients"], "doubts": ["Some of these results are doubtful; see the notes after them."], "with_the_phonons'_scattering": "Its phonons weren't calculated, so its stability is unchecked too.", "Hall_coefficient_at_295_K_for_assumed_scattering_1e-10_m3_C": {"r²SCAN": {"equal_mean_free_paths": {"field along a": -0.072, "field along b": -25.5, "field along c": 7.71, "mean": -5.94}, "equal_relaxation_times": {"field along a": -2.67, "field along b": -28.9, "field along c": 10.8, "mean": -6.93}}, "PBEsol": {"equal_mean_free_paths": {"field along a": -2.33, "field along b": -16.9, "field along c": 4.23, "mean": -5.01}, "equal_relaxation_times": {"field along a": -0.839, "field along b": -17.5, "field along c": 9.04, "mean": -3.11}}, "LAK": {"equal_mean_free_paths": {"field along a": -4.2, "field along b": -28.2, "field along c": 8.63, "mean": -7.94}, "equal_relaxation_times": {"field along a": -7.28, "field along b": -32.5, "field along c": 10.3, "mean": -9.8}}, "HSE06": {"equal_mean_free_paths": {"field along a": 6.02, "field along b": -84.9, "field along c": 21.8, "mean": -19.0}, "equal_relaxation_times": {"field along a": -14.7, "field along b": -104.0, "field along c": 20.0, "mean": -33.0}}}, "its_mean_for_equal_paths": {"sign": "All 4 methods with a value have it negative, though they share that assumption.", "range_across_methods_1e-10_m3_C": 14.0, "as_percent_of_their_mean_size": 150.0}, "from_that_mean": {"r²SCAN": {"sign": "as of electrons", "Hall_density_1e22_per_cm3": 1.05, "Hall_density_per_atom": 0.0766, "Hall_mobility_for_each_nm_of_path_cm2_V_s": 1.29}, "PBEsol": {"sign": "as of electrons", "Hall_density_1e22_per_cm3": 1.25, "Hall_density_per_atom": 0.0908, "Hall_mobility_for_each_nm_of_path_cm2_V_s": 1.21}, "LAK": {"sign": "as of electrons", "Hall_density_1e22_per_cm3": 0.786, "Hall_density_per_atom": 0.0573, "Hall_mobility_for_each_nm_of_path_cm2_V_s": 1.79}, "HSE06": {"sign": "as of electrons", "Hall_density_1e22_per_cm3": 0.328, "Hall_density_per_atom": 0.0239, "Hall_mobility_for_each_nm_of_path_cm2_V_s": 2.6}}, "by_band_in_r²SCAN_for_equal_paths": {"about": "The bands near the Fermi level, upwards in energy, but for those with next to no part. Two that a screw axis sticks together on a face of the zone count as one.", "bands": [{"percent_of_the_conductivity": 45.2, "part_of_the_mean_Hall_coefficient_1e-10_m3_C": 15.8}, {"percent_of_the_conductivity": 54.8, "part_of_the_mean_Hall_coefficient_1e-10_m3_C": -21.8}]}, "magnetoresistance": {"about": "The rise of the resistivity in a field, in % and to no finer than 0.001, for equal paths. It depends only on the field times the path. A mean is over fields and currents along x, y and z. These values have no lab check.", "transverse_mean": {"r²SCAN": {"100 T nm": 1.8, "1000 T nm": 67.0}, "PBEsol": {"100 T nm": 1.8, "1000 T nm": 65.0}, "LAK": {"100 T nm": 1.9, "1000 T nm": 67.0}, "HSE06": {"100 T nm": 2.5, "1000 T nm": 93.0}}, "longitudinal_mean": {"r²SCAN": {"100 T nm": 0.88, "1000 T nm": 17.0}, "PBEsol": {"100 T nm": 0.94, "1000 T nm": 19.0}, "LAK": {"100 T nm": 0.96, "1000 T nm": 19.0}, "HSE06": {"100 T nm": 0.73, "1000 T nm": 13.0}}, "in_r²SCAN_at_100_T_nm": {"field along x": {"current along x": 0.32, "current along y": 1.1, "current along z": 1.4}, "field along y": {"current along x": 1.2, "current along y": 0.77, "current along z": 2.2}, "field along z": {"current along x": 1.6, "current along y": 3.6, "current along z": 1.6}}}, "Fermi_surface": {"r²SCAN": {"rho_lambda_1e-16_ohm_m2": {"along a": 31.7, "along b": 40.6, "along c": 111.0, "mean": 46.1}, "mean_speed_1e5_m_s": 4.52, "ballistic_conductance_1e15_S_m2": {"(001)": 0.0928, "(100)": 0.206, "(010)": 0.17, "(110)": 0.193, "(101)": 0.134, "(011)": 0.118, "(111)": 0.14}}, "PBEsol": {"rho_lambda_1e-16_ohm_m2": {"along a": 27.7, "along b": 38.8, "along c": 92.6, "mean": 41.3}, "mean_speed_1e5_m_s": 4.41, "ballistic_conductance_1e15_S_m2": {"(001)": 0.108, "(100)": 0.235, "(010)": 0.185, "(110)": 0.214, "(101)": 0.154, "(011)": 0.132, "(111)": 0.158}}, "LAK": {"rho_lambda_1e-16_ohm_m2": {"along a": 30.9, "along b": 38.1, "along c": 112.0, "mean": 44.4}, "mean_speed_1e5_m_s": 4.64, "ballistic_conductance_1e15_S_m2": {"(001)": 0.0935, "(100)": 0.214, "(010)": 0.181, "(110)": 0.199, "(101)": 0.137, "(011)": 0.123, "(111)": 0.143}}, "HSE06": {"rho_lambda_1e-16_ohm_m2": {"along a": 51.2, "along b": 58.9, "along c": 227.0, "mean": 73.3}, "mean_speed_1e5_m_s": 5.03, "ballistic_conductance_1e15_S_m2": {"(001)": 0.0493, "(100)": 0.126, "(010)": 0.11, "(110)": 0.127, "(101)": 0.0776, "(011)": 0.0735, "(111)": 0.0872}}}, "at_0_K": {"Hall_coefficient_1e-10_m3_C": {"r²SCAN": {"equal_mean_free_paths": {"field along a": 2.32, "field along b": -26.8, "field along c": 8.4, "mean": -5.37}, "equal_relaxation_times": {"field along a": -2.17, "field along b": -30.1, "field along c": 11.0, "mean": -7.09}}, "PBEsol": {"equal_mean_free_paths": {"field along a": -2.62, "field along b": -16.5, "field along c": 4.11, "mean": -4.99}, "equal_relaxation_times": {"field along a": -0.705, "field along b": -18.0, "field along c": 9.11, "mean": -3.18}}, "LAK": {"equal_mean_free_paths": {"field along a": -2.09, "field along b": -30.3, "field along c": 9.27, "mean": -7.7}, "equal_relaxation_times": {"field along a": -6.92, "field along b": -33.8, "field along c": 10.5, "mean": -10.1}}, "HSE06": {"equal_mean_free_paths": {"field along a": 7.23, "field along b": -90.8, "field along c": 22.2, "mean": -20.5}, "equal_relaxation_times": {"field along a": -13.4, "field along b": -111.0, "field along c": 20.5, "mean": -34.6}}}, "largest_change_of_a_component_with_finer_meshes_and_sheets_in_r²SCAN": {"equal_mean_free_paths": {"1e-10_m3_C": 0.013, "percent_of_the_largest_component": 0.1}, "equal_relaxation_times": {"1e-10_m3_C": 0.008, "percent_of_the_largest_component": 0.0}}}, "copper_calculated_likewise": {"Hall_coefficient_at_295_K_1e-10_m3_C": {"with_the_phonons'_scattering": {"r²SCAN": -0.399, "PBEsol": -0.389, "RPBE": -0.477}, "equal_mean_free_paths": {"r²SCAN": -0.357, "PBEsol": -0.358, "LAK": -0.35, "HSE06": -0.375}, "equal_relaxation_times": {"r²SCAN": -0.452, "PBEsol": -0.453, "LAK": -0.444, "HSE06": -0.472}}, "transverse_magnetoresistance_at_100_T_nm_percent": {"r²SCAN": 0.027, "PBEsol": 0.027, "LAK": 0.027, "HSE06": 0.028}}, "structure_in_r²SCAN": {"conventional_cell": {"lengths_A": [4.7037, 5.4443, 2.8469], "angles_deg": [90.0, 90.0, 90.0]}, "primitive_vectors_A": [[4.7037, 0.0, 0.0], [0.0, 5.4443, 0.0], [0.0, 0.0, 2.8469]], "fractional_sites": [["Cr", 0.0, 0.0, 0.0], ["Cr", 0.5, 0.5, 0.5], ["B", 0.1633, 0.3683, 0.0], ["B", 0.8367, 0.6317, 0.0], ["B", 0.3367, 0.8683, 0.5], ["B", 0.6633, 0.1317, 0.5], ["B", 0.2257, 0.6804, 0.0], ["B", 0.7743, 0.3196, 0.0], ["B", 0.2743, 0.1804, 0.5], ["B", 0.7257, 0.8196, 0.5]]}, "notes_on_the_results": {"doubts": ["In r²SCAN its bands' parts of the mean Hall coefficient for equal paths nearly cancel, so unequal scattering could change even its sign.", "In r²SCAN its ρλ differs 3.5-fold between directions, so a polycrystal's Hall coefficient can lie far from this mean."]}, "run_times": ["r²SCAN relaxation of the crystal, with a search for lower electronic states, in our DFT code (10 atoms): 86 s on 32 vCPUs (Intel Xeon).", "r²SCAN Fermi sheets at 295 K, with their orbits in a magnetic field, in our DFT code (10 atoms): 49 s on 16 vCPUs (AMD EPYC).", "r²SCAN Fermi sheets at 0 K, with their orbits in a magnetic field, in our DFT code, 2 runs (10 atoms): 33 to 41 s each on 16 vCPUs (Intel Xeon).", "PBEsol Fermi sheets at 295 K, with their orbits in a magnetic field, in our DFT code (10 atoms): 34 s on 16 vCPUs (AMD EPYC 9R45).", "PBEsol Fermi sheets at 0 K, with their orbits in a magnetic field, in our DFT code (10 atoms): 18 s on 16 vCPUs (Intel Xeon).", "LAK Fermi sheets at 295 K, with their orbits in a magnetic field, in our DFT code (10 atoms): 41 s on 16 vCPUs (AMD EPYC).", "LAK Fermi sheets at 0 K, with their orbits in a magnetic field, in our DFT code (10 atoms): 29 s on 16 vCPUs (AMD EPYC 9755).", "HSE06 Fermi sheets at 295 K, with their orbits in a magnetic field, in our DFT code (10 atoms): 174 s on 16 vCPUs (Intel Xeon).", "HSE06 Fermi sheets at 0 K, with their orbits in a magnetic field, in our DFT code (10 atoms): 41 s on 16 vCPUs (AMD EPYC 9R45)."]}